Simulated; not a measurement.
{"formula": "Fe3Ge", "space_group": "I4/mmm", "property": "electric field gradients and quadrupole couplings", "method": {"name": "r²SCAN", "program": "dft", "known_error": "In our tests on 74 crystals, none a known magnet or with a U, 83 quadrupole couplings lay typically 10% from the measured ones, but small ones can be far off, and in four salts with nearly degenerate d orbitals Fe's Mössbauer splittings were mostly 1.6 to 3 times too large."}, "notes": ["The gradients are for atoms at rest. Vzz is the tensor's principal value of largest size. A coupling is the size of eQVzz/h, for the isotope's tabulated quadrupole moment Q (Stone, IAEA, INDC(NDS)-0833, 2021). A site's number counts its element's sites in the structure's order.", "The gradients are those of the magnetic state, whose order, uneven filling of the orbitals or slight distortion can give a site a gradient or an asymmetry that the structure's symmetry forbids. Where it makes a site's atoms differ, the largest is given. An NQR line leaves out the hyperfine field of that order, which would split it.", "The remaining notes are on the crystal's structure and ground state.", "r²SCAN puts the magnetic metals Cr, Fe and Co too low in energy beside many of their compounds, so one that has been made can seem unstable, most of all where that element is among its competing phases.", "r²SCAN can give a metal moments that are too large, or that the real one lacks, and can choose the wrong order."], "caution": "Some of these results are doubtful; see the notes after them.", "values": {"sites": {"Fe1": {"Vzz_1e21_V_per_m2": -2.61, "asymmetry": 0.0}, "Fe2": {"Vzz_1e21_V_per_m2": 2.68, "asymmetry": 0.0}, "Ge": {"Vzz_1e21_V_per_m2": 0.57, "asymmetry": 0.0, "Vzz_axis": "along c", "isotope": "73Ge", "quadrupole_coupling_size_MHz": 2.72, "highest_NQR_line_MHz": 0.454}}}, "structure": {"cell": {"a": 3.79, "c": 6.791}, "sites": [["Fe", "2a", 0, 0, 0], ["Fe", "4d", 0, 0.5, 0.25], ["Ge", "2b", 0, 0, 0.5]], "relaxed_in": "r²SCAN", "starting_structure": "a calculated one from the Open Quantum Materials Database"}, "ground_state": {"method": "r²SCAN", "program": "dft", "energy_above_hull_meV_per_atom": 48, "magnetic_order": "ferromagnetic"}, "notes_on_the_results": {"notes": ["At Ge, a coarser mesh of k-points changes the gradient by 8%.", "By Löwdin's projections, Ge's p orbital along the axis of Vzz holds 1.15 electrons, and the two across it 1.16 each on average. These counts move charge from anions to cations, so they compare only between sites with like neighbours, and to about 0.03 electron. In our tests an imbalance of under 0.2 electron followed the gradient poorly.", "At Fe1 and Fe2, a coarser mesh of k-points may change the gradient by up to a quarter, or by 0.04 × 10²¹ V/m² where it is small.", "The remaining notes are on the crystal's structure and ground state.", "The crystal lies 48 meV per atom above another structure of this formula, one from the Materials Project in space group Pm-3m."]}, "run_times": {"this_property": ["r²SCAN single point with electric field gradients, 2 runs (4 atoms, spin-polarised): 41 s (8,192 k-points) and 94 s (21,296 k-points) on 16 vCPUs (AMD EPYC).", "r²SCAN single point (4 atoms, 4,500 k-points, spin-polarised): 1.8 min on 4 vCPUs (AMD EPYC).", "Together these used 43 vCPU-minutes."]}}